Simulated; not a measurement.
{"series": "Core levels after adsorption of the hydrides of group 15 on hydroxylated wurtzite ZnO(0001), with 5.6 bridging OH per nm²", "what_changes": "the element", "about": "These values are gathered from the members' own records, and the series may have further members that aren't given here. A pair of members is compared in the methods that have both. The methods disagree on it if two put it in opposite orders, each by more than any stated margin, and it's otherwise too close to tell if one is within that margin. Signs are counted likewise. A percentage is null where the mean size is within the margin. Agreement between methods doesn't show that they're right.", "quantities": [{"quantity": "shift of the named atom's line from the free molecule's, in eV", "methods_and_checks": ["Plane-wave PAW DFT in VASP 6.6.1, as the difference of total energies with and without a core hole, corrected on a surface for the hole's periodic images. Each functional takes the same structure, which r²SCAN+rVV10 in our DFT code relaxed, mostly from a learned potential's proposal. Each element's binding energies are tied to one measured line, so the functionals' agreement on their size shows little, and it's their changes between members that test them. The runs have a frozen core, and on our test molecules r²SCAN's 2p shifts of Al, Si, P and S were on average 6 to 7% larger than all-electron PySCF's, by up to 0.6 eV, and some metals' were off by as large a share or more. A small shift whose initial- and final-state parts nearly cancel can be off by a larger one. A member with unlike atoms of an element gives the sort that its note names. Unless the quantity names an element, that atom can be of another element from one member to the next, as the one that binds comes first. Outside metals each face has its own zero, its vacuum level, so a change of binding energy between faces includes that of their potentials, and spectra wouldn't show it as it stands. Members can differ in their site and coverage, and their own records have the known errors."], "members": [{"member": "NH3", "note": "1s of N in NH3, bonded to 3 H, and to Zn of the surface; counted from free NH3's N bonded to 3 H; its own record has a doubt", "r²SCAN": -2.83, "HSE06": -2.8, "PBEsol": -2.85}, {"member": "PH3", "note": "2p3/2 of P in PH3, bonded to 3 H, and to Zn of the surface; counted from free PH3's P bonded to 3 H; its own record has a doubt; its sort is unchecked against measurements", "r²SCAN": -1.82, "HSE06": -1.7, "PBEsol": -1.97}], "agreement": {"margin": 0.1, "all methods": {"on_each_member's_sign": {"agree": 2, "disagree": 0}, "on_each_pair's_order": {"agree": 1, "disagree": 0}}, "HSE06 against r²SCAN": {"on_each_member's_sign": {"agree": 2, "disagree": 0}, "on_each_pair's_order": {"agree": 1, "disagree": 0}, "mean_difference": 0.075, "mean_absolute_difference_as_percent_of_the_mean_size": 3.2, "mean_absolute_difference_in_changes_between_members_as_percent_of_their_mean_size": 8.9}, "PBEsol against r²SCAN": {"on_each_member's_sign": {"agree": 2, "disagree": 0}, "on_each_pair's_order": {"agree": 1, "disagree": 0}, "mean_difference": -0.085, "mean_absolute_difference_as_percent_of_the_mean_size": 3.7, "mean_absolute_difference_in_changes_between_members_as_percent_of_their_mean_size": 12.9}}}, {"quantity": "shift from the substrate's own line, of a surface atom that the species has changed, in eV", "methods_and_checks": ["Plane-wave PAW DFT in VASP 6.6.1, as the difference of total energies with and without a core hole, corrected on a surface for the hole's periodic images. Each functional takes the same structure, which r²SCAN+rVV10 in our DFT code relaxed, mostly from a learned potential's proposal. Each element's binding energies are tied to one measured line, so the functionals' agreement on their size shows little, and it's their changes between members that test them. The runs have a frozen core, and on our test molecules r²SCAN's 2p shifts of Al, Si, P and S were on average 6 to 7% larger than all-electron PySCF's, by up to 0.6 eV, and some metals' were off by as large a share or more. A small shift whose initial- and final-state parts nearly cancel can be off by a larger one. A member with unlike atoms of an element gives the sort that its note names. Unless the quantity names an element, that atom can be of another element from one member to the next, as the one that binds comes first. Outside metals each face has its own zero, its vacuum level, so a change of binding energy between faces includes that of their potentials, and spectra wouldn't show it as it stands. Members can differ in their site and coverage, and their own records have the known errors."], "members": [{"member": "NH3", "note": "2p3/2 of surface Zn bonded to 3 O, and to N of the species; its own record has a doubt. Its polar slab has a field that, by a PBEsol test of one ending, lowers the top's lines against the substrate's own by roughly 0.2 eV, which can be most of a shift.", "r²SCAN": 0.43, "HSE06": 0.5, "PBEsol": 0.39}, {"member": "PH3", "note": "2p3/2 of surface Zn bonded to 3 O, and to P of the species; its own record has a doubt; its sort is unchecked against measurements. Its polar slab has a field that, by a PBEsol test of one ending, lowers the top's lines against the substrate's own by roughly 0.2 eV, which can be most of a shift.", "r²SCAN": 0.45, "HSE06": 0.5, "PBEsol": 0.42}], "agreement": {"margin": 0.1, "all methods": {"on_each_member's_sign": {"agree": 2, "disagree": 0}, "on_each_pair's_order": {"agree": 0, "disagree": 0, "too_close_to_tell": 1}}, "HSE06 against r²SCAN": {"on_each_member's_sign": {"agree": 2, "disagree": 0}, "on_each_pair's_order": {"agree": 0, "disagree": 0, "too_close_to_tell": 1}, "mean_difference": 0.06, "mean_absolute_difference_as_percent_of_the_mean_size": 13.6, "mean_absolute_difference_in_changes_between_members_as_percent_of_their_mean_size": null}, "PBEsol against r²SCAN": {"on_each_member's_sign": {"agree": 2, "disagree": 0}, "on_each_pair's_order": {"agree": 0, "disagree": 0, "too_close_to_tell": 1}, "mean_difference": -0.035, "mean_absolute_difference_as_percent_of_the_mean_size": 8.0, "mean_absolute_difference_in_changes_between_members_as_percent_of_their_mean_size": null}}}]}